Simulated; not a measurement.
{"material": "amorphous C₆₇H₂₄Si₉ at 2.157 g/cm³", "family": "covalent amorphous films", "design": {"base": "C", "second": "H", "second_percent": 24, "third": "Si", "third_percent": 9, "fourth": null, "fourth_percent": 0, "packing": 79}, "nominal_atomic_percent": {"C": 67.0, "H": 24.0, "Si": 9.0}, "method": "One cell of this glass, which learned potentials quenched from the melt and DFT then relaxed. One cell's values scatter about the glass's. Springs hindered gas molecules from forming while it was hot, and where there is Si they also hinder any O from bonding to C or H. The density is an input. So fast a quench leaves far more dangling bonds than a real film has, and the composition may really crystallise or unmix. VASP then calculated the cells in r²SCAN+rVV10 at one k-point, without spin. A cell counts as relaxed if no force is over 0.15 eV/Å. A learned potential proposes how the ions follow a strain or a field, and directions in which it slides are pinned. That can leave one cell's modulus a fifth too high. The moduli are Voigt's averages, an upper bound. Neighbours are counted within 0.4 Å of the sum of their covalent radii but not across four-membered rings, and their means are over the atoms other than hydrogen. The mean bond length averages each kind of bond's median, and leaves out bonds to hydrogen. The formation energy is from the elements' crystals and molecules, whose runs had their own cutoff and k-meshes, with no correction. The electrons' responses are plain r²SCAN's. The spectrum is of independent electrons on a finer mesh, with the empty bands raised by HSE06's shift. The index is at 633 nm, from ε∞ in a finite field, with that spectrum's dispersion. A defect's absorption can pull a cell's index below √ε∞.", "check_against_measurements": {"summary": "Against measurements on deposited films, at their measured densities, this method's mean error, and its root-mean-square error in a change, were: Young's modulus 15% high and 31% (9 cases, and 4 with no value); index 31% high and 76% (10 cases, and 7 with no value); dielectric constant κ 4% low and 23% (13 cases, and 1 with no value). Over amorphous materials of all sorts, they were 1% high and 2% for 50 bond lengths, and 1% high and 13% for 53 coordination numbers. The index did no better than predicting no change. No formation energy or thermal conductivity was compared.", "properties": {"Young's modulus": {"bar": "missed, with an error in a change of 31%, against a bar of 22% and 143% for predicting no change", "least_change_taken_as_resolved": "37%"}, "dielectric constant κ": {"bar": "missed, with an error in a change of 23%, against a bar of 15% and 40% for predicting no change", "least_change_taken_as_resolved": "27%"}, "mean bond length": {"bar": "missed, with an error in a change of 2.7% among films, against a bar of 2% and 22% for predicting no change", "least_change_taken_as_resolved": "4%"}, "mean coordination number": {"bar": "missed, with an error in a change of 13% (15% among films), against a bar of 10% and 69% for predicting no change", "least_change_taken_as_resolved": "17%"}}, "failed": {"refractive index": "an error in a change of 76%, against a bar of 3.5% and 18% for predicting no change"}}, "atoms_in_the_cell": {"C": 80, "H": 28, "Si": 11}, "density_g_per_cm3": 2.157, "youngs_modulus_gpa": 181.469, "mean_coordination": 3.473, "mean_bond_length_angstrom": 1.625, "formation_energy_ev_per_atom": 0.352, "pressure_gpa": 1.727, "bulk_modulus_gpa": 122.597, "shear_modulus_gpa": 72.396, "hse06_gap_between_levels_at_gamma_ev": 0.273, "failures": ["It gave no response to a field. Its gap in r²SCAN is under 0.25 eV, which is too narrow for a finite field."], "structure_from_the_learned_potential": {"cubic_cell_side_angstrom": 9.998, "positions_angstrom": {"C": [[7.424, 2.113, 3.794], [3.347, 9.108, 9.928], [3.596, 6.718, 9.097], [1.65, 2.371, 6.3], [8.442, 0.173, 6.565], [7.563, 4.945, 4.17], [3.166, 9.884, 1.03], [0.38, 5.801, 4.658], [9.686, 2.904, 8.858], [0.502, 7.829, 1.563], [5.357, 4.737, 1.395], [5.278, 2.108, 5.1], [6.677, 5.057, 1.377], [6.376, 8.523, 3.766], [1.298, 0.4, 7.816], [4.225, 2.765, 5.841], [9.491, 1.122, 6.176], [1.088, 3.661, 6.989], [9.71, 2.064, 3.022], [4.553, 9.899, 5.917], [2.007, 3.759, 0.845], [0.976, 8.769, 2.525], [9.588, 0.703, 2.655], [5.291, 9.074, 6.815], [2.912, 0.743, 3.754], [6.374, 2.8, 4.528], [4.254, 4.138, 6.009], [0.53, 5.481, 1.511], [0.833, 0.167, 2.498], [6.1, 8.56, 2.397], [6.144, 9.058, 9.126], [5.191, 0.593, 4.797], [4.269, 0.935, 3.652], [6.981, 6.328, 2.104], [6.596, 7.863, 0.039], [3.381, 7.647, 0.069], [7.205, 6.261, 3.497], [8.419, 0.033, 2.96], [1.893, 1.196, 2.683], [1.687, 4.289, 9.451], [4.946, 9.086, 8.158], [7.326, 9.678, 5.829], [5.247, 4.922, 5.192], [7.139, 7.269, 5.826], [8.762, 4.157, 3.801], [8.572, 2.809, 3.412], [6.174, 2.954, 9.311], [8.393, 9.606, 7.854], [0.357, 6.587, 2.299], [6.274, 0.453, 9.707], [3.216, 0.442, 6.236], [1.864, 4.904, 6.643], [3.138, 1.969, 6.529], [9.075, 2.85, 0.203], [7.335, 8.643, 8.057], [2.608, 9.707, 7.436], [6.521, 7.572, 1.459], [0.599, 6.845, 3.673], [3.653, 9.7, 8.579], [0.83, 3.527, 8.495], [7.431, 0.712, 3.628], [0.727, 1.239, 6.711], [7.637, 7.441, 9.054], [6.411, 4.204, 4.594], [1.553, 8.903, 5.005], [6.907, 7.363, 4.346], [0.064, 4.543, 3.974], [3.356, 4.922, 6.97], [6.56, 9.891, 4.501], [1.144, 8.145, 3.783], [1.023, 2.413, 3.09], [2.542, 1.278, 1.229], [1.565, 5.759, 5.532], [3.13, 2.731, 1.131], [1.318, 4.368, 1.868], [1.271, 3.859, 3.303], [0.527, 7.752, 0.198], [6.284, 1.532, 8.911], [6.729, 8.581, 6.613], [2.473, 0.067, 4.933]], "H": [[6.349, 0.575, 0.781], [0.095, 3.76, 6.529], [3.129, 7.296, 1.069], [3.342, 2.077, 7.603], [7.407, 3.194, 6.945], [0.589, 9.644, 8.12], [5.682, 9.474, 2.011], [3.446, 2.964, 2.156], [4.696, 5.367, 1.992], [4.77, 5.624, 4.492], [9.755, 3.14, 0.985], [3.211, 9.32, 1.952], [9.257, 1.807, 5.373], [8.601, 7.733, 9.536], [1.466, 1.057, 8.676], [1.692, 1.306, 0.541], [9.105, 2.446, 8.07], [8.678, 1.854, 0.415], [0.606, 9.214, 5.496], [6.259, 1.337, 7.839], [8.975, 9.957, 8.687], [4.718, 1.408, 2.788], [8.417, 8.958, 2.895], [2.189, 4.087, 3.853], [0.744, 8.631, 9.607], [2.429, 6.246, 5.084], [3.853, 0.765, 8.792], [1.515, 2.535, 5.232]], "Si": [[3.341, 4.883, 8.867], [0.814, 6.591, 7.3], [4.619, 3.535, 0.201], [4.004, 6.785, 7.29], [6.679, 4.088, 7.86], [5.98, 5.95, 6.574], [0.516, 5.906, 9.709], [8.771, 6.203, 6.078], [8.412, 5.697, 8.549], [7.56, 3.951, 0.159], [2.294, 8.093, 6.561]]}}, "structure_relaxed_by_dft": {"cubic_cell_side_angstrom": 9.998, "positions_angstrom": {"C": [[7.39, 2.114, 3.721], [3.323, 9.08, 9.944], [3.58, 6.702, 9.078], [1.626, 2.334, 6.272], [8.413, 0.223, 6.616], [7.598, 4.93, 4.232], [3.212, 9.866, 1.049], [0.644, 5.741, 4.461], [9.658, 2.905, 8.849], [0.498, 7.819, 1.478], [5.358, 4.739, 1.466], [5.051, 2.116, 4.762], [6.674, 5.084, 1.458], [6.385, 8.518, 3.863], [1.241, 0.335, 7.774], [4.141, 2.774, 5.755], [9.448, 1.155, 6.194], [1.07, 3.625, 6.952], [9.712, 2.034, 3.013], [4.587, 9.914, 5.962], [2.037, 3.71, 0.799], [0.962, 8.752, 2.462], [9.584, 0.675, 2.619], [5.311, 9.145, 6.914], [2.881, 0.784, 3.78], [6.286, 2.81, 4.351], [4.228, 4.107, 5.964], [0.586, 5.463, 1.433], [0.829, 0.151, 2.423], [6.058, 8.566, 2.507], [6.137, 9.137, 9.229], [5.212, 0.516, 4.823], [4.337, 1.154, 3.762], [6.963, 6.347, 2.206], [6.532, 7.925, 0.154], [3.403, 7.621, 0.073], [7.231, 6.269, 3.595], [8.416, 9.992, 2.963], [1.899, 1.167, 2.64], [1.723, 4.229, 9.406], [4.941, 9.147, 8.244], [7.331, 9.695, 5.882], [5.247, 4.911, 5.188], [7.09, 7.286, 5.956], [8.794, 4.154, 3.795], [8.571, 2.799, 3.41], [6.222, 3.05, 9.297], [8.38, 9.675, 7.925], [0.395, 6.568, 2.199], [6.273, 0.542, 9.773], [3.208, 0.414, 6.211], [1.886, 4.851, 6.583], [3.113, 1.946, 6.5], [9.069, 2.842, 0.21], [7.321, 8.698, 8.161], [2.58, 9.668, 7.413], [6.469, 7.592, 1.567], [0.69, 6.804, 3.576], [3.595, 9.707, 8.602], [0.82, 3.502, 8.465], [7.437, 0.682, 3.624], [0.702, 1.221, 6.701], [7.584, 7.51, 9.195], [6.4, 4.176, 4.559], [1.52, 8.911, 4.934], [6.934, 7.371, 4.455], [0.127, 4.507, 3.919], [3.358, 4.887, 6.969], [6.58, 9.883, 4.551], [1.182, 8.139, 3.693], [1.029, 2.374, 3.036], [2.582, 1.26, 1.207], [1.699, 5.678, 5.421], [3.181, 2.714, 1.116], [1.362, 4.337, 1.814], [1.312, 3.796, 3.239], [0.523, 7.767, 0.111], [6.261, 1.603, 8.942], [6.724, 8.617, 6.714], [2.457, 0.089, 4.876]], "H": [[6.393, 0.69, 0.846], [0.079, 3.74, 6.488], [3.219, 7.266, 1.093], [3.338, 2.085, 7.57], [7.395, 3.239, 6.867], [0.509, 9.563, 8.005], [5.657, 9.492, 2.122], [3.498, 2.955, 2.142], [4.677, 5.336, 2.083], [4.751, 5.594, 4.473], [9.774, 3.059, 0.993], [3.306, 9.338, 1.998], [9.192, 1.854, 5.407], [8.552, 7.819, 9.689], [1.356, 0.941, 8.683], [1.755, 1.279, 0.489], [9.048, 2.463, 8.07], [8.613, 1.86, 0.403], [0.535, 9.186, 5.358], [6.157, 1.393, 7.875], [8.93, 0.107, 8.752], [4.772, 1.234, 2.768], [8.423, 8.911, 2.932], [2.238, 4.001, 3.796], [0.724, 8.65, 9.519], [2.6, 6.212, 5.111], [3.722, 0.786, 8.82], [1.483, 2.501, 5.206]], "Si": [[3.362, 4.857, 8.853], [0.774, 6.468, 7.163], [4.665, 3.575, 0.207], [3.926, 6.78, 7.261], [6.771, 4.171, 7.842], [5.906, 5.972, 6.585], [0.579, 5.908, 9.608], [8.582, 6.109, 6.34], [8.344, 5.792, 8.729], [7.604, 4.023, 0.211], [2.23, 8.074, 6.493]]}}, "run_times": ["melt and quenches on learned NEPs in LAMMPS, and an anneal on PET-MAD-S 1.6, 6 runs (117 to 124 atoms): 13,818 to 15,142 s each on 4 vCPUs (AMD EPYC).", "r²SCAN+rVV10 relaxation in VASP, 6 runs (117 to 124 atoms): 324 to 646 s each on 16 vCPUs (AMD EPYC, Intel Xeon).", "r²SCAN response to a field in VASP, with no result, 3 runs: 66 to 2,781 s each on 16 vCPUs (AMD EPYC).", "r²SCAN+rVV10 elastic constants in VASP, 6 runs (117 to 124 atoms): 696 to 1,193 s each on 16 vCPUs (AMD EPYC, Intel Xeon).", "HSE06 levels in VASP, 4 runs (118 to 124 atoms): 102 to 565 s each on 16 vCPUs (AMD EPYC, Intel Xeon).", "r²SCAN optical spectrum in VASP, 4 runs (118 to 124 atoms): 327 to 564 s each on 16 vCPUs (AMD EPYC, Intel Xeon).", "r²SCAN response to a field in VASP (124 atoms): 2,025 s on 16 vCPUs (AMD EPYC).", "r²SCAN+rVV10 force constants in VASP (124 atoms): 1,034 s on 16 vCPUs (AMD EPYC)."]}